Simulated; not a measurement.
{"property": "core-level binding energies and their shifts (XPS)", "surface": "AlN(0001), with three F for every four top Al atoms", "species": "AlMe2Cl (chlorodimethylaluminium), after a reaction on the surface. It is split into C2H6Al (bonded to the surface's Al and F) and Cl (bonded to the surface's Al). Within the adsorbate 1 Al–Cl bond opened. Within the slab 5 Al–F bonds opened and 1 Al–F bond formed.", "structure_from": "r²SCAN+rVV10 in our DFT code relaxed it, after a search with a learned potential. That search was for the whole adsorbate and met this product on the way, so other products may lie lower, and the barrier to it wasn't calculated. In that functional it lies at -3.95 eV from the clean slab and the free adsorbate.", "series": ["Core levels of the products of the adsorption of the methylaluminium chlorides on AlN(0001), with three F for every four top Al atoms, changing the number of Cl", "Core levels of the products of the adsorption of compounds of Al on AlN(0001), with three F for every four top Al atoms, changing the ligands", "Core levels of the products of the adsorption of AlMe2Cl on F-ended (0001) faces of semiconductors, changing the compound", "Core levels of the products of the adsorption of AlMe2Cl on AlN(0001), changing how the surface is ended"], "slab": "The slab was cut from the bulk crystal, with 4 bilayers, and H on three in four of the back's N atoms, which fills its bands. The lowest 2 bilayers and those H are held. The top's arrangement is the lowest in DFT of several that annealing with the learned potential PET-MAD-S proposed. Here its cell has 48 N, 49 Al, 15 H, 9 F, 2 C and Cl in all, on 1.00 nm², which makes 1.00 of the added species per nm². The slab is undoped, so the field of the crystal's spontaneous polarisation isn't screened by carriers. Its lowest empty level lies at its back, which narrows its gap and can take an adsorbate's electron. In the pattern that was calculated for this cell, two F in three lean into uneven bridges.", "definition": "A binding energy is the energy that takes one electron out of that atom's core shell, with the other electrons relaxed and the nuclei held, as in the main line of an X-ray photoelectron spectrum (XPS). It counts from the clean face's vacuum level, with the substrate's own lines held where they are on the clean face, as spectra are aligned in practice. A measured spectrum counts from the sample's Fermi level, and so lies several eV lower, so it's the distances between the lines here, the substrate's included, that compare with one. A shift is this line less the other, so that a positive one is a higher binding energy. Its initial-state part is the change in the depth of the shell's Kohn–Sham level without a hole, and its final-state part is the rest, which is negative where the hole is better screened. Satellites, multiplets and vibrations are left out.", "method": "Plane-wave PAW DFT in VASP 6.6.1, in r²SCAN, HSE06 and PBEsol, all on that one structure, with a cutoff of 450 eV, real-space projectors, Gaussian smearing of 0.05 eV, the Γ point, and the Coulomb kernel cut off across the vacuum. The PAW files are N_GW, Al_GW, H, F, C and Cl_GW. Each energy is the difference of two self-consistent total energies, with and without the hole (ΔSCF). The hole is spherical and has no spin, and the rest of the core is frozen. The runs have no spin. The electron leaves the slab. Our own classical correction turns the thin slab, with a hole in every cell, into a thick solid with one hole. It treats the hole as a charge in a layered dielectric (after Komsa and Pasquarello, Phys. Rev. Lett. 110, 095505, 2013), whose permittivity is the slab's own answer to a field in r²SCAN. With a hole the bands' fillings are held, with few or no empty bands, so VASP's warnings of too few bands and of their order are expected. The energy is minimised until a step gains under 3 meV, or for at most 16 steps (twice, if those still gain over 30), in PBEsol from the ground state's orbitals, and then in each other functional from the last one's. That aims at the state which grows out of the ground state, though where the hole pulls an empty level down, electrons can drift into it. Charges are Bader's, from critic2, and count the hole's own. They're only a rough guide to a shift, since a hole makes its atom's basin swell, and the border between two atoms of one element moves easily. So a species' gain of Bader electrons overstates what the hole draws from the slab, most of all where its atom is bonded to the surface. A bond here is a distance within about 0.4 Å of the sum of two covalent radii. For H that is 0.3 Å, so a line's fragment may be named without an H that bridges to the surface.", "scale": "The calculation gives only differences, so each functional is made to match one measured line of each element, which no shift depends on: Al 2p3/2 at 72.7 eV from the Fermi level in aluminium (as given by Preobrajenski et al., 2021), with HSE06 made to match r²SCAN on AlCl3 gas instead; Cl 2p3/2 at 207.39 eV in HCl gas (as given by Beach, 1985); C 1s at 290.84 eV in CH4 gas (as given by Wang and Chong, 2025); F 1s at 694.31 eV in HF gas (as given by Beach, 1985); N 1s at 405.52 eV in NH3 gas (as given by Jana and Herbert, 2023). ", "known_errors": "Our lab check was on OH, water and small molecules on oxides, half of them on TiO₂. r²SCAN missed 14 measured shifts between two lines of one element in one sample by 0.30 eV on average, or 11% of their mean size (HSE06 by 0.31 eV and PBEsol by 0.29 eV), and by 1.1 at most, and had the right sign in 14 of the 14 of 0.2 eV or more. It missed 4 distances between lines of unlike elements by 0.34 eV on average, or 0.16% (HSE06 by 0.26 eV and PBEsol by 0.53 eV), and by 0.5 at most. That met our own marks. It had no case like this one, with such a species on this sort of substrate, so these values' errors may be larger. The scale of Al is set in a metallic crystal, and carries over to other materials less well. On such scales r²SCAN's binding energies of gases were off from measurements by -0.1 to +0.1 eV for Sn, -1.2 to -0.3 eV for Ti, -1.1 to -0.3 eV for Cr, +0.3 to +0.4 eV for Fe and +0.2 to +0.9 eV for Co (at most 0.3%), and no other element was tested. A distance between such a line and another element's has that error too, and shifts between like compounds should be surer. On the molecules by which we chose the PAW files, r²SCAN's shifts differed on average from those of all-electron PySCF, whose whole core relaxes, by 0.15 eV for Al (6%; 6 molecules; 0.09 eV in the final-state part alone), 0.09 eV for Cl (3%; 7 molecules; 0.03 eV in the final-state part alone), 0.05 eV for C (1%; 10 molecules; 0.03 eV in the final-state part alone), 0.03 eV for F (3%; 8 molecules; 0.01 eV in the final-state part alone) and 0.04 eV for N (1%; 8 molecules; 0.02 eV in the final-state part alone). In tests on a few insulators and semiconductors, a line moved by 0.03 eV on average and 0.16 at most with the holes twice as far apart, at the same coverage (21 holes, in PBEsol); by 0.03 eV on average and 0.10 at most with a thicker slab (9 holes, in PBEsol); by 0.01 eV on average and 0.08 at most with a finer k-mesh (15 holes, in PBEsol); by 0.03 eV on average and 0.13 at most with a cutoff of 600 eV and exact projectors (9 holes, in r²SCAN). Between our thin slabs of one compound, the distance of the substrate's own lines from each other varies by up to about 0.4 eV (0.7 in SrTiO₃). No shift of a surface species from a free molecule was checked against measurements, and such a one also has the error of the face's vacuum level. The lines are for this coverage, and include the field of the species in the other cells. In three PBEsol tests outside metals, a quarter of the coverage moved a line by 0.14 to 0.37 eV, or 14 to 27% of the species' change to the vacuum level. A line also depends on its structure: bonds 0.02 Å shorter moved one molecule's Hf 4f by 0.22 eV.", "not_calculated": "The lines of 1 further sort of atom in or beside the species.", "substrate": {"about": "Its own lines are of a hole on one atom near the clean slab's middle, which is only 5 Å under its outermost atoms, moved by their initial-state shifts to the mean of that element's atoms there.", "doubt": "This polar slab has a field of its own, which tilted the inner levels by about 0.38 eV a bilayer in a PBEsol test of one ending. That lowers the top's lines against the substrate's own by roughly 0.55 eV, which isn't taken out, and can be most of a shift.", "binding_energy_eV": {"Al 2p3/2": {"r²SCAN": 80.04, "HSE06": 80.06, "PBEsol": 79.88}, "N 1s": {"r²SCAN": 403.33, "HSE06": 403.48, "PBEsol": 403.47}}, "standard_deviation_of_those_atoms'_levels_in_r²SCAN_eV": {"Al": 0.25, "N": 0.09}, "electronic_permittivity_in_the_slab's_middle_in_r²SCAN": 4.3, "change_of_the_vacuum_level_from_the_clean_face's_in_r²SCAN_eV": 0.05}, "lines": [{"line": "Al 2p3/2", "atom": "Al1", "which_is": "Al in C2H6Al, bonded to 2 C, and to 2 F of the surface", "atoms_like_it_with_itself": 1, "bond_lengths_ang": {"C": [1.9, 2.02], "surface F": [1.77, 1.77]}, "height_over_the_clean_face's_outermost_heavy_atom_ang": 0.9, "binding_energy_eV": {"r²SCAN": 81.49, "HSE06": 81.52, "PBEsol": 81.3}, "shifts": [{"from": "the substrate's own line", "eV": {"r²SCAN": 1.45, "HSE06": 1.46, "PBEsol": 1.42}, "initial-state_part_in_r²SCAN_eV": 0.58, "final-state_part_in_r²SCAN_eV": 0.87}, {"from": "free AlMe2Cl's Al bonded to 2 C and Cl", "eV": {"r²SCAN": 1.04, "HSE06": 1.08, "PBEsol": 0.93}, "initial-state_part_in_r²SCAN_eV": 1.96, "final-state_part_in_r²SCAN_eV": -0.92}], "in_r²SCAN": {"bader_charge_without_and_with_the_hole_e": [2.4, 2.64], "species'_gain_of_bader_electrons_with_the_hole": 0.22, "correction_for_the_hole's_images_already_included_eV": 3.58}}, {"line": "Cl 2p3/2", "atom": "Cl2", "which_is": "Cl, bonded to Al of the surface", "atoms_like_it_with_itself": 1, "bond_lengths_ang": {"surface Al": [2.14]}, "height_over_the_clean_face's_outermost_heavy_atom_ang": 0.4, "binding_energy_eV": {"r²SCAN": 204.63, "HSE06": 204.65, "PBEsol": 204.66}, "shifts": [{"from": "free AlMe2Cl's Cl bonded to Al", "eV": {"r²SCAN": -0.72, "HSE06": -0.68, "PBEsol": -0.7}, "initial-state_part_in_r²SCAN_eV": 0.66, "final-state_part_in_r²SCAN_eV": -1.38}], "in_r²SCAN": {"bader_charge_without_and_with_the_hole_e": [-0.79, 0.01], "species'_gain_of_bader_electrons_with_the_hole": 0.17, "correction_for_the_hole's_images_already_included_eV": 3.34}}, {"line": "C 1s", "atom": "C3", "which_is": "C in C2H6Al, bonded to 3 H and Al, and to Al of the surface", "atoms_like_it_with_itself": 1, "bond_lengths_ang": {"H": [1.1, 1.1, 1.11], "Al": [2.02], "surface Al": [2.1]}, "height_over_the_clean_face's_outermost_heavy_atom_ang": 0.4, "binding_energy_eV": {"r²SCAN": 290.4, "HSE06": 290.48, "PBEsol": 290.45}, "shifts": [{"from": "free AlMe2Cl's C bonded to 3 H and Al", "eV": {"r²SCAN": 0.49, "HSE06": 0.54, "PBEsol": 0.46}, "initial-state_part_in_r²SCAN_eV": 1.88, "final-state_part_in_r²SCAN_eV": -1.39}], "in_r²SCAN": {"bader_charge_without_and_with_the_hole_e": [-1.18, -1.63], "species'_gain_of_bader_electrons_with_the_hole": 0.18, "correction_for_the_hole's_images_already_included_eV": 3.42}}, {"line": "C 1s", "atom": "C4", "which_is": "C in C2H6Al, bonded to 3 H and Al", "atoms_like_it_with_itself": 1, "bond_lengths_ang": {"H": [1.09, 1.09, 1.09], "Al": [1.9]}, "height_over_the_clean_face's_outermost_heavy_atom_ang": 2.7, "binding_energy_eV": {"r²SCAN": 289.65, "HSE06": 289.73, "PBEsol": 289.8}, "shifts": [{"from": "free AlMe2Cl's C bonded to 3 H and Al", "eV": {"r²SCAN": -0.25, "HSE06": -0.21, "PBEsol": -0.19}, "initial-state_part_in_r²SCAN_eV": 0.48, "final-state_part_in_r²SCAN_eV": -0.73}], "in_r²SCAN": {"bader_charge_without_and_with_the_hole_e": [-0.82, -1.42], "species'_gain_of_bader_electrons_with_the_hole": 0.11, "correction_for_the_hole's_images_already_included_eV": 3.89}}, {"line": "Al 2p3/2", "atom": "Al5", "which_is": "surface Al bonded to 3 N, and to C of the species", "atoms_like_it_with_itself": 1, "bond_lengths_ang": {"N": [1.88, 1.9, 1.91], "species C": [2.1]}, "height_over_the_clean_face's_outermost_heavy_atom_ang": -1.7, "binding_energy_eV": {"r²SCAN": 80.08, "HSE06": 80.1, "PBEsol": 79.91}, "shifts": [{"from": "the substrate's own line", "eV": {"r²SCAN": 0.04, "HSE06": 0.05, "PBEsol": 0.03}, "initial-state_part_in_r²SCAN_eV": -0.03, "final-state_part_in_r²SCAN_eV": 0.07}], "in_r²SCAN": {"bader_charge_without_and_with_the_hole_e": [2.38, 2.57], "correction_for_the_hole's_images_already_included_eV": 3.13}}, {"line": "F 1s", "atom": "F6", "which_is": "surface F bonded to Al, and to Al of the species", "atoms_like_it_with_itself": 2, "bond_lengths_ang": {"Al": [1.78], "species Al": [1.77]}, "height_over_the_clean_face's_outermost_heavy_atom_ang": -0.1, "binding_energy_eV": {"r²SCAN": 693.54, "HSE06": 693.46, "PBEsol": 693.39}, "in_r²SCAN": {"bader_charge_without_and_with_the_hole_e": [-0.89, -0.08], "correction_for_the_hole's_images_already_included_eV": 3.34}}, {"line": "Al 2p3/2", "atom": "Al7", "which_is": "surface Al bonded to 3 N, and to Cl of the species", "atoms_like_it_with_itself": 1, "bond_lengths_ang": {"N": [1.88, 1.9, 1.91], "species Cl": [2.14]}, "height_over_the_clean_face's_outermost_heavy_atom_ang": -1.7, "binding_energy_eV": {"r²SCAN": 79.92, "HSE06": 79.93, "PBEsol": 79.75}, "shifts": [{"from": "the substrate's own line", "eV": {"r²SCAN": -0.12, "HSE06": -0.13, "PBEsol": -0.13}, "initial-state_part_in_r²SCAN_eV": -0.26, "final-state_part_in_r²SCAN_eV": 0.14}], "in_r²SCAN": {"bader_charge_without_and_with_the_hole_e": [2.4, 2.65], "correction_for_the_hole's_images_already_included_eV": 3.12}}, {"line": "Al 2p3/2", "atom": "Al8", "which_is": "surface Al bonded to F and 3 N", "atoms_like_it_with_itself": 1, "bond_lengths_ang": {"F": [1.65], "N": [1.91, 1.92, 1.92]}, "height_over_the_clean_face's_outermost_heavy_atom_ang": -1.7, "binding_energy_eV": {"r²SCAN": 79.72, "HSE06": 79.74, "PBEsol": 79.55}, "shifts": [{"from": "the substrate's own line", "eV": {"r²SCAN": -0.32, "HSE06": -0.32, "PBEsol": -0.33}, "initial-state_part_in_r²SCAN_eV": -0.74, "final-state_part_in_r²SCAN_eV": 0.42}], "in_r²SCAN": {"bader_charge_without_and_with_the_hole_e": [2.43, 2.78], "correction_for_the_hole's_images_already_included_eV": 3.09}}, {"line": "Al 2p3/2", "atom": "Al9", "which_is": "surface Al bonded to 3 N and F", "atoms_like_it_with_itself": 1, "bond_lengths_ang": {"N": [1.86, 1.87, 1.91], "F": [1.93]}, "height_over_the_clean_face's_outermost_heavy_atom_ang": -1.8, "binding_energy_eV": {"r²SCAN": 80.94, "HSE06": 81.0, "PBEsol": 80.73}, "shifts": [{"from": "the substrate's own line", "eV": {"r²SCAN": 0.9, "HSE06": 0.94, "PBEsol": 0.85}, "initial-state_part_in_r²SCAN_eV": 0.62, "final-state_part_in_r²SCAN_eV": 0.28}], "in_r²SCAN": {"bader_charge_without_and_with_the_hole_e": [2.43, 2.69], "correction_for_the_hole's_images_already_included_eV": 3.05}}], "agreement_of_the_functionals": {"shifts_whose_sign_they_agree_on": 8, "shifts_whose_sign_they_disagree_on": 0, "other_shifts_within_0.1_eV_of_zero_in_one_or_more": 1, "their_mean_span": "0.06 eV, or 9% of the shifts' mean size"}, "clean_face's_top_atoms'_binding_energies_in_r²SCAN_eV": ["F bonded to Al, 0.0 Å deep: 690.78", "Al bonded to 3 N and 2 F, 1.7 Å deep: 81.33", "F bonded to 2 Al, 0.5 Å deep: 692.13", "Al bonded to F and 3 N, 1.7 Å deep: 80.08", "Al bonded to F and 3 N, 1.8 Å deep: 80.69"], "structure": {"about": "In Å, with z along the outward normal. The atoms with lines are numbered, and the rest of the species and the slab's nearest atoms follow.", "cell_ang": [[10.752, 0.0, 0.0], [-5.376, 9.311, 0.0], [0.0, 0.0, 25.0]], "atoms": ["Al1 0.00 0.00 0.00", "Cl2 -1.56 -3.39 -0.47", "C3 -1.96 0.02 -0.46", "C4 0.46 0.02 1.85", "Al5 -1.88 -0.11 -2.56", "F6 0.71 -1.33 -0.93", "Al7 -1.88 -3.23 -2.58", "Al8 -1.88 -6.29 -2.55", "Al9 3.35 -3.27 -2.68", "H -2.01 1.00 0.05", "H -1.95 -0.80 0.28", "H -3.04 -0.08 -0.68", "H 0.06 0.91 2.35", "H 1.55 0.04 1.96", "H 0.09 -0.86 2.38", "F -1.96 -6.48 -0.91", "F 0.69 1.32 -0.96", "Al 0.82 -1.65 -2.68", "N 2.64 -4.84 -3.37", "N 2.59 -1.66 -3.24", "N -2.77 1.42 -3.21", "N -2.80 -4.75 -3.20", "N -2.78 -1.67 -3.17", "N -0.08 -3.19 -3.24", "N -0.09 -0.10 -3.23", "N 5.20 -3.21 -3.15", "N -2.76 -7.86 -3.23", "N -0.05 -6.23 -3.14", "F 1.94 -3.60 -1.41", "F 6.19 -1.61 -0.91", "F -4.52 1.48 -0.91", "F -1.95 3.10 -1.00", "F 3.28 -0.26 -0.94", "Al 0.92 -4.66 -2.66", "Al -4.57 1.47 -2.57", "Al 6.15 -1.65 -2.57", "Al 2.60 -1.65 -5.12", "Al 2.61 -4.79 -5.19", "N 3.49 -3.20 -5.73"]}, "run_times": ["the ground state of a slab in VASP, in PBEsol and then r²SCAN and then HSE06, with its answer to a field (124 atoms): 574 s on 16 vCPUs (AMD EPYC).", "a core hole of a slab in VASP, in PBEsol and then r²SCAN and then HSE06, 9 runs (124 atoms): 389 to 797 s each on 16 vCPUs (AMD EPYC, Intel Xeon)."]}